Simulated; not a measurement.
{"material": "ZrO2 with Sr on 3.12% of the cation sites and compensating vacancies on 1.56% of the O sites, as a (111) film at -2% biaxial strain", "series": ["Fluorite oxides with 1 Sr on cation sites and 1 anion vacancy, in a cell of 32 formula units, as a (111) film at -2% strain: the host changes", "ZrO2 with 1 Sr on cation sites and 1 anion vacancy, in a cell of 32 formula units, as a (111) film: the strain changes", "ZrO2 with 1 X on cation sites and 1 anion vacancy, in a cell of 32 formula units, as a (111) film at -2% strain: the element X changes", "ZrO2 with n Sr on cation sites and n anion vacancies, in a cell of 32 formula units, as a (111) film at -2% strain: the number n changes"], "method": "Plane-wave PAW DFT in our DFT code, with static nuclei, in a neutral periodic cell of 32 formula units, Zr31SrO63. Structures were searched with the learned potential PET-MAD, which also proposed the steps, and relaxed on r²SCAN+rVV10's forces at the k-point (¼, ¼, ¼). Values in r²SCAN, PBEsol and LDA are each relaxed again in that functional, on its own lattice, and HSE06's are single points on the r²SCAN+rVV10 structures. Energies, gaps and charges are taken on four k-points that include Γ, after a search for lower electronic states, which also tries spin in the main method, and in the others if the gap is narrow. A gap is between the last filled and the first empty level there, a defect's included. The smooth cutoff is centred at 570 eV, or 510 eV in HSE06. The film is a bulk cell with no surfaces, whose plane is held at this strain from the same composition's stress-free polar phase (positive is tensile). It can stretch and shear out of that plane. The polar phase's long axis is a, its polar and spacer layers alternate along b, and its polar axis is c. Space groups are those of the pure oxides. Each phase was tested for a plateau by relaxing its atoms further, towards 0.001 eV/Å, and then its cell if they moved, and any fall of over 0.5 meV per formula unit was kept. The cations are in one fixed quasi-random arrangement. Coordinations are Hoppe's effective ones, with their weighted bond lengths. PET-MAD tried each compensating vacancy or guest anion on each site in turn, separately in each stress-free phase. The search for the tetragonal phase leans against forms in which Hf and Zr lose their eighth bond, and of two searches for a sevenfold phase, one that keeps it whole is preferred to one that half collapses. Each rival phase is clamped to the same plane, in the lowest of the orientations that fit it best. The polar phase has the film's named orientation, and is listed again in its own lowest one, which is the fair match for its rivals. Lattices are in the first one's axes. The orientations that are tried follow the pure phase's shape and symmetry, so with dopants or vacancies an untried one can lie lower. The other methods keep the main one's orientations, which needn't be their lowest, as the functionals differ in how far they favour a denser one. A phase that wasn't found may last in an orientation that fits less well. Two cells' levels are lined up by the mean electrostatic potential at their O atoms. There is no vibrational, surface or interface energy.", "known_errors": ["The checks against measurements give mean differences, for r²SCAN+rVV10 unless another method is named. Our marks were set beforehand. A value's is in brackets, and changes between compositions or stresses have to be within 50% of their size, with 80% going the right way.", "The polar phase's lattice constants, against measured ones of HfO2 with Ce, Y or Zr and of ZrO2: 0.6% off on 16 values (mark 1%). This met our marks.", "The HSE06 gap, against a film of Hf0.5Zr0.5O2: 6% too high on 1 value (mark 10%). This met our marks.", "The tetragonal phase's energy over the monoclinic's at 0 K, against the heats of that change in hot HfO2 and ZrO2: 28% too high on 2 values (mark 30%); the change is 98% off. This missed our marks.", "Whether the dopants with which one lab found a high remanent polarisation (Y, La, Sr, Ba, Nd, Sm and Er) favour polar over monoclinic HfO2, at 6.25%, more than those with a low one (Al, Ga, In, Mg, Co and Ni): 42 of 42 pairs go the right way. This met our marks. The order within either group wasn't tested.", "Which way HfO2's phases move with more Y, Sr, Ba, Mg or Ce, against experiment: 5 of 6 go the right way. This met our marks. The wrong one is Mg's.", "Other dopants weren't checked, nor the effects of vacancies or strain.", "VASP's r²SCAN+rVV10 differs by 6% on 23 energies (of 36 meV per formula unit on average).", "In undoped crystals, on 33 energies (of 47 meV per formula unit on average), the differences from the RPA are 6% for r²SCAN+rVV10, 33% for r²SCAN, 13% for PBEsol, 35% for LDA and 50% for HSE06.", "A doped cell's stress-free phases are searched twice, the second time harder. So a lower form may remain.", "Another quasi-random arrangement of the dopants changed 84 energies between phases by 24% on average, and 28 meV per formula unit at most."], "doubts": ["Some of these results are doubtful; see the notes after them."], "phases": {"polar orthorhombic (Pca2₁)": {"search": "PET-MAD relaxed 17 starts, of which 17 kept this phase, and r²SCAN+rVV10 refined 1.", "lowest_sites_found": [{"what": "anion vacancy", "bonded_sites": ["Sr", "Zr", "Zr"], "nearest_dopant_A": 2.1}]}, "monoclinic (P2₁/c)": {"search": "PET-MAD relaxed 2 starts, of which 0 kept this phase, and r²SCAN+rVV10 refined 1.", "not_found": "In r²SCAN+rVV10 it relaxed to a structure nearer to the tetragonal phase. It ended 0.33 Å rms from the pure tetragonal phase, with 1 atom over 0.7 Å from its sites, and 40% of the way to the monoclinic phase. That end lies at +3.9 meV per formula unit from the polar phase."}, "antipolar orthorhombic (Pbca)": {"search": "PET-MAD relaxed 19 starts, of which 19 kept this phase, and r²SCAN+rVV10 refined 2.", "lowest_sites_found": [{"what": "anion vacancy", "bonded_sites": ["Sr", "Zr", "Zr"], "nearest_dopant_A": 2.0}]}, "tetragonal (P4₂/nmc)": {"search": "PET-MAD relaxed 19 starts, of which 19 kept this phase, and r²SCAN+rVV10 refined 3.", "lowest_sites_found": [{"what": "anion vacancy", "bonded_sites": ["Sr", "Zr", "Zr", "Zr"], "nearest_dopant_A": 2.0}]}, "best-oriented polar": {"search": "PET-MAD relaxed 21 starts, of which 21 kept this phase, and r²SCAN+rVV10 refined 2."}, "non-polar orthorhombic (Pbcn)": {"not_found": "It wasn't found without stress, so it wasn't tried as a film."}}, "notes_on_the_results": {"doubts": ["Of the Hf and Zr that could have eight bonds in the tetragonal cell, fewer keep them in r²SCAN (52%) and PBEsol (55%) than in r²SCAN+rVV10 (81%). So that cell has distorted there, and part of the difference between the functionals is one of structure."]}, "run_times": ["one phase's search with PET-MAD, and its r²SCAN+rVV10 relaxations in our DFT code, 5 runs (95 atoms): 446 to 1,224 s each on 4 vCPUs (AMD EPYC).", "one phase's search with PET-MAD, and its r²SCAN+rVV10 relaxations in our DFT code, 5 runs (95 atoms): 501 to 1,736 s each on 8 vCPUs (AMD EPYC, Intel Xeon).", "tighter r²SCAN+rVV10 relaxations of the phases in our DFT code, 5 runs (95 atoms): 73 to 136 s each on 8 vCPUs (AMD EPYC, Intel Xeon).", "one phase's r²SCAN+rVV10 relaxations in our DFT code as a clamped film, with starts and steps from PET-MAD, 5 runs (95 atoms): 112 to 481 s each on 8 vCPUs (AMD EPYC, Intel Xeon).", "r²SCAN+rVV10 single points in our DFT code, with a search for lower electronic states and Bader charges (95 atoms): 2,161 s on 8 vCPUs (Intel Xeon).", "the phases, bands and saddle relaxed again in r²SCAN, in our DFT code, with steps from PET-MAD (95 atoms): 2,654 s on 8 vCPUs (Intel Xeon).", "tighter r²SCAN relaxations of the phases in our DFT code (95 atoms): 380 s on 8 vCPUs (Intel Xeon).", "r²SCAN single points in our DFT code, with a search for lower electronic states (95 atoms): 975 s on 8 vCPUs (Intel Xeon).", "the phases, bands and saddle relaxed again in PBEsol, in our DFT code, with steps from PET-MAD (95 atoms): 1,641 s on 8 vCPUs (Intel Xeon).", "tighter PBEsol relaxations of the phases in our DFT code (95 atoms): 235 s on 8 vCPUs (Intel Xeon).", "PBEsol single points in our DFT code, with a search for lower electronic states (95 atoms): 384 s on 8 vCPUs (Intel Xeon).", "the phases, bands and saddle relaxed again in LDA, in our DFT code, with steps from PET-MAD (95 atoms): 1,608 s on 8 vCPUs (Intel Xeon).", "tighter LDA relaxations of the phases in our DFT code (95 atoms): 116 s on 8 vCPUs (Intel Xeon).", "LDA single points in our DFT code, with a search for lower electronic states (95 atoms): 128 s on 8 vCPUs (Intel Xeon).", "HSE06 single points in our DFT code, with a search for lower electronic states (95 atoms): 2,819 s on 16 vCPUs (Intel Xeon).", "HSE06 single points in our DFT code, with a search for lower electronic states, 2 runs (95 atoms): 12 s each on one H100."]}